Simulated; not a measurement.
{"formula": "DyZn12", "space_group": "I4/mmm", "property": "relaxed structure and formation energy", "method": {"name": "r²SCAN", "program": "our DFT code", "known_error": "On compounds of trivalent lanthanides with 4f in the core in our tests, it missed measured volumes by 1.5% and five formation enthalpies by 0.1 eV per atom on average. Its competing phases and elements may have used one too. Put on one zero, their energies agreed within 0.13 meV per atom in nine of ten, but about one magnetic run in fifty ended in another state."}, "notes": ["A learned potential took the relaxation's first steps, and DFT finished it. No distortion of lower symmetry was looked for, except any that an order of spins or orbitals brings, so the crystal may be unstable against one.", "The hull is built from a list of measured and predicted phases of these elements, in the same method. Most of those were relaxed by a learned potential and then loosely by DFT, which in a few left the potential's cell as it was.", "The states at the Fermi level are averaged over about 0.1 eV.", "A label such as Zn1 counts that element's sites, in the structure's order.", "The formation energy is relative to hcp Dy (taken without spin, though weak 5d moments would lower it by about 20 meV per atom) and hcp Zn.", "Our list of phases has no other structure of this formula, so none was compared.", "Dy is calculated as trivalent, with its 4f electrons held in the core, so their moment and levels are left out. Its PAW file is pslibrary's, regenerated with an added f projector that was set by agreement with VASP.", "Holding 4f in the core leaves false steps in formation energy from one lanthanide to the next. The energy above the hull mostly cancels these steps. A frozen 4f shell overstates the lanthanides' contraction. In our r²SCAN tests against measured cells, insulators' volumes were typically 2% too large with Pr or Nd and 1 to 2% too small with Dy to Tm, against 0.5% too large with Y, La or Lu."], "values": {"formation_energy_eV_per_atom": -0.216, "energy_above_hull_meV_per_atom": 0, "band_gap_eV": 0.0, "states_at_fermi_level_per_eV_per_atom": 0.18, "unenhanced_sommerfeld_coefficient_mJ_per_K2_per_mol_of_atoms": 0.42, "density_g_per_cm3": 8.04, "volume_Å3_per_atom": 15.05, "magnetic_order_without_4f_moments": "none", "dimensions_of_bonding": 3, "is_polar": false, "nearest_neighbours_Å": {"Zn–Zn": 2.55, "Dy–Zn": 3.1}, "neighbours": {"Dy": "20 Zn (4 at 3.10, 8 at 3.19 and 8 at 3.35 Å)", "Zn1": "10 Zn (4 at 2.55, 2 at 2.56 and 4 at 2.69 Å) and 2 Dy at 3.35 Å [icosahedron]", "Zn2": "13 Zn at 2.55 to 3.13 Å and 1 Dy at 3.10 Å", "Zn3": "10 Zn at 2.55 to 2.82 Å and 2 Dy at 3.19 Å [distorted icosahedron]"}, "lowest_mixture_of_other_formulas": [{"formula": "DyZn11", "space_group": "I4_1/amd", "share_of_atoms": 0.923, "formation_energy_eV_per_atom": -0.232, "structure_is_by_analogy": true}, {"formula": "Zn", "share_of_atoms": 0.077}], "energy_above_that_mixture_meV_per_atom": -2}, "structure": {"cell": {"a": 8.745, "c": 5.115}, "sites": [["Dy", "2a", 0, 0, 0], ["Zn", "8f", 0.25, 0.25, 0.25], ["Zn", "8i", 0.3544, 0, 0], ["Zn", "8j", 0.2823, 0.5, 0]], "relaxed_in": "r²SCAN", "before_relaxation": {"source": "a calculated one from the Materials Project", "space_group": "I4/mmm", "cell": {"a": 8.767, "c": 5.101}, "sites": [["Dy", "2a", 0, 0, 0], ["Zn", "8f", 0.25, 0.25, 0.25], ["Zn", "8i", 0.3538, 0, 0], ["Zn", "8j", 0.2833, 0.5, 0]]}}, "notes_on_the_results": {"notes": ["The relaxed crystal is itself among the listed phases, one from the Materials Project, and the Materials Project or the COD lists a sample in its space group.", "No lower state came from starting with parallel spins."]}, "run_times": {"relaxation_and_ground_state": ["The learned potential PET-OMat, first guess at the structure, which DFT may not use (13 atoms): 6 s on 4 vCPUs (AMD EPYC).", "Our DFT code, r²SCAN single point, 5 runs (13 atoms): from 10 s (45 k-points, spin-polarised) to 20 s (500 k-points) on 4 vCPUs (AMD EPYC), summing to 72 s.", "Our DFT code, r²SCAN relaxation, 2 runs (13 atoms, 6 steps): 11 s (180 k-points) and 15 s (500 k-points) on 16 vCPUs (AMD EPYC).", "Our DFT code, r²SCAN single point with band energies (13 atoms, 256 k-points, bands at 140 k-points): 13 s on 16 vCPUs (AMD EPYC).", "Together these used 16 vCPU-minutes."]}}